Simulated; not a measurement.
{"formula": "MnRh5Al4", "space_group": "P4/mmm", "property": "orbital make-up of the electronic states", "method": {"name": "r²SCAN, with Löwdin's projections of the states", "program": "our DFT code", "known_error": "In our tests on 61 crystals, our DFT code and VASP agreed within 0.05 eV on a centre and 1 point on a share nine times in ten, but another choice of orbitals often changes a share by 10 to 60% of itself, and typically moves a centre by 0.1 eV, or by 0.3 for an early metal's d and 0.7 for a metal's p."}, "notes": ["Our DFT code projects the states on free atoms' orbitals, made orthogonal by Löwdin's method, and our own script averages over energy, so counts and shares are approximate.", "A shell's centre is the mean energy of the middle 80% of its filled states, over all its element's atoms, and its marks are the means around their 10% and 90% points. Its count includes its share of the bonds, so a formally empty shell has one too.", "Energies are from the Fermi level, and states are counted down to −12 eV, or −17 for Al 3p. A shell may have gaps between its marks, so its centre is a mean and needn't be a level. Weight in a distant band can pull a mark far out, and the centre too.", "Densities of states are of both spins, and are converged to about 5%, except beside narrow peaks and in dips. Those at the Fermi level are averaged over about 0.1 eV, so beside a steep edge they take in its tail.", "The rest of the states lies in shells that aren't named, such as most elements' outer s, or in no orbital, as between the atoms. Most metals' empty p shells aren't projected on, so their neighbours' counts and shares take in part of that weight.", "The remaining notes are on the crystal's structure and ground state.", "r²SCAN can give a metal moments that are too large, or that the real one lacks, and can choose the wrong order."], "structure": {"cell": {"a": 2.987, "c": 15.008}, "sites": [["Mn", "1a", 0, 0, 0], ["Rh", "1d", 0.5, 0.5, 0.5], ["Rh", "2h", 0.5, 0.5, 0.1066], ["Rh", "2h", 0.5, 0.5, 0.3029], ["Al", "2g", 0, 0, 0.1994], ["Al", "2g", 0, 0, 0.4001]], "relaxed_in": "r²SCAN", "starting_structure": "a calculated one from the Alexandria database"}, "values": {"filled_shells": {"Mn 3d": {"electrons_per_atom": 5.5, "centre_eV": -2.73, "lower_mark_eV": -4.7, "upper_mark_eV": -0.9}, "Rh 4d": {"electrons_per_atom": 8.5, "centre_eV": -3.17, "lower_mark_eV": -5.5, "upper_mark_eV": -1.4}, "Al 3p": {"electrons_per_atom": 2.1, "centre_eV": -4.51, "lower_mark_eV": -7.8, "upper_mark_eV": -1.5}}, "states_at_the_fermi_level_per_eV_per_atom": 0.16, "mean_states_per_eV_per_atom_in_ranges_from_the_fermi_level": {"−1.5 to 0 eV": 0.46, "−0.3 to 0 eV": 0.18, "0 to 0.3 eV": 0.18, "0 to 1.5 eV": 0.36}, "shares_at_the_fermi_level_percent": {"Rh 4d": 55, "Al 3p": 22, "Mn 3d": 9, "the rest": 14}, "states_at_the_fermi_level_per_eV_per_atom_of_its_element": {"Mn 3d": 0.14, "Rh 4d": 0.18, "Al 3p": 0.088}}, "ground_state": {"method": "r²SCAN", "program": "our DFT code", "energy_above_hull_meV_per_atom": 11, "magnetic_order": "ferromagnetic"}, "notes_on_the_results": {"notes": ["Within 1.5 eV of the Fermi level the density of states, per eV and atom and averaged over about 0.1 eV, is highest (0.85) at the lower end of that range. Within 1.5 eV of the Fermi level it is lowest (0.16) at the Fermi level."]}, "run_times": {"this_property": ["Our DFT code, r²SCAN single point with density of states (10 atoms, 432 k-points, 2,420-point k-mesh for the density of states, spin-polarised): 33 s on 16 vCPUs (AMD EPYC)."]}}